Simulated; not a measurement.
{"formula": "Sc4PdPt2", "space_group": "R-3m", "property": "orbital make-up of the electronic states", "method": {"name": "r²SCAN, with Löwdin's projections of the states", "program": "our DFT code", "known_error": "In our tests on 61 crystals, our DFT code and VASP agreed within 0.05 eV on a centre and 1 point on a share nine times in ten, but another choice of orbitals often changes a share by 10 to 60% of itself, and typically moves a centre by 0.1 eV, or by 0.3 for an early metal's d and 0.7 for a metal's p."}, "notes": ["Our DFT code projects the states on free atoms' orbitals, made orthogonal by Löwdin's method, and our own script averages over energy, so counts and shares are approximate.", "A shell's centre is the mean energy of the middle 80% of its filled states, over all its element's atoms, and its marks are the means around their 10% and 90% points. Its count includes its share of the bonds, so a formally empty shell has one too.", "Energies are from the Fermi level, and states are counted down to −12 eV, or −17 for Sc 3d. A shell may have gaps between its marks, so its centre is a mean and needn't be a level. Weight in a distant band can pull a mark far out, and the centre too.", "Densities of states are of both spins, and are converged to about 5%, except beside narrow peaks and in dips. Those at the Fermi level are averaged over about 0.1 eV, so beside a steep edge they take in its tail.", "The rest of the states lies in shells that aren't named, such as most elements' outer s, or in no orbital, as between the atoms. Most metals' empty p shells aren't projected on, so their neighbours' counts and shares take in part of that weight.", "The d shell of Sc is wide enough to take in part of the neighbours' states, so its weight in the filled states and at the Fermi level can be too high.", "These states are calculated without spin–orbit coupling, which would split Pt 5d."], "values": {"filled_shells": {"Sc 3d": {"electrons_per_atom": 1.8, "centre_eV": -2.51, "lower_mark_eV": -4.9, "upper_mark_eV": -0.4}, "Pd 4d": {"electrons_per_atom": 9.3, "centre_eV": -3.78, "lower_mark_eV": -5.0, "upper_mark_eV": -2.7}, "Pt 5d": {"electrons_per_atom": 9.0, "centre_eV": -4.18, "lower_mark_eV": -4.9, "upper_mark_eV": -3.1}}, "states_at_the_fermi_level_per_eV_per_atom": 0.51, "mean_states_per_eV_per_atom_in_ranges_from_the_fermi_level": {"−1.5 to 0 eV": 0.45, "−0.3 to 0 eV": 0.48, "0 to 0.3 eV": 0.71, "0 to 1.5 eV": 1.22}, "shares_at_the_fermi_level_percent": {"Sc 3d": 59, "Pd 4d": 6, "Pt 5d": 6, "the rest": 29}, "states_at_the_fermi_level_per_eV_per_atom_of_its_element": {"Sc 3d": 0.53, "Pd 4d": 0.23, "Pt 5d": 0.099}}, "structure": {"cell": {"a": 4.606, "c": 22.335}, "sites": [["Sc", "6c", 0, 0, 0.1275], ["Sc", "6c", 0, 0, 0.3781], ["Pd", "3a", 0, 0, 0], ["Pt", "6c", 0, 0, 0.2511]], "relaxed_in": "r²SCAN", "starting_structure": "a calculated one from the Alexandria database"}, "ground_state": {"method": "r²SCAN", "program": "our DFT code", "energy_above_hull_meV_per_atom": 12, "magnetic_order": "none"}, "notes_on_the_results": {"notes": ["Within 1.5 eV of the Fermi level the density of states, per eV and atom and averaged over about 0.1 eV, is highest (1.61) at +1.00 eV. Within 1.5 eV of the Fermi level it is lowest (0.23) at −1.25 eV."]}, "run_times": {"this_property": ["Our DFT code, r²SCAN single point with density of states (7 atoms, 9×9×9 k-mesh, 17×17×17 k-mesh for the density of states): 23 s on 16 vCPUs (AMD EPYC)."]}}